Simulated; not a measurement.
{"formula": "CuTiS3", "space_group": "Pnma", "property": "optical response and colour of a metal", "method": {"name": "r²SCAN", "program": "dft", "known_error": "In our tests on 21 metals, its reflectance near 633 nm missed the measured one by 4 percentage points in the median, but by 19 to 28 in copper, TiN and AuAl₂, and in an earlier test by 38 in VN."}, "notes": ["The spectrum is that of independent particles, without local fields or spin–orbit coupling. The free electrons' damping isn't calculated, but taken as 0.1 eV. The transitions between bands are smeared by 0.1 eV, and their lifetimes, which would smooth peaks and dips, are left out.", "A reflectance is a flat surface's at normal incidence, and the colour is that of its mirror reflection in daylight. They and ε are means over polarisations. The film is free-standing and has that mean ε, and the sunlight is AM1.5G. The sphere is far smaller than the wavelength, and a value for a range is a mean over photon energy.", "r²SCAN puts the filled d bands of Cu too high, so any transitions from them begin too low, in a true metal by some tenths of an eV.", "The lowest plasmon is taken as the first energy at which ε₁ rises through zero with an ε₂ under 2, or under 5 if that zero is sharp. The strongest peak of energy loss can lie far higher."], "values": {"unscreened_plasma_energy_of_free_electrons_eV": 2.34, "least_unscreened_plasma_energy_over_polarisations_eV": 1.42, "polarisation_of_plasmon_and_onset": "along b", "lowest_plasmon_eV": 1.2, "interband_onset_eV": null, "width_of_clear_window_above_plasmon_eV": 0.0, "reflectance_percent": {"450 nm": 40, "550 nm": 38, "633 nm": 34, "650 nm": 33}, "permittivity_at_633_nm": {"ε1": 8.8, "ε2": 8.0}, "interband_ε2": {"0.5 eV": 30, "0.75 eV": 9.4, "1 eV": 4.3, "1.25 eV": 2.8, "1.5 eV": 4.4, "2 eV": 8.4, "3 eV": 6.2, "5 eV": 5.7}, "colour_CIELAB": {"L*": 68, "a*": -4, "b*": -2, "C*": 4}, "sunlight_absorbed_by_an_opaque_piece_percent": 62, "daylight_through_a_10_nm_film_percent": 38, "width_of_hyperbolic_range_eV": 0.0, "absorption_of_a_small_sphere_in_water_um2_per_um3": {"400 to 700 nm": 18, "700 to 1350 nm": 11}, "mean_interband_ε2_from_800_to_2500_nm": 7.6}, "structure": {"cell": {"a": 9.51, "b": 3.446, "c": 11.69}, "sites": [["Cu", "4c", 0.2226, 0.25, 0.2103], ["Ti", "4c", 0.3967, 0.25, 0.8799], ["S", "4c", 0.2732, 0.25, 0.3998], ["S", "4c", 0.4159, 0.25, 0.0991], ["S", "4c", 0.4204, 0.25, 0.6792]], "relaxed_in": "r²SCAN", "starting_structure": "a calculated one from the Alexandria database"}, "ground_state": {"method": "r²SCAN", "program": "dft", "energy_above_hull_meV_per_atom": 73, "magnetic_order": "none"}, "notes_on_the_results": {"notes": ["The free electrons' plasma energy is 2.34 eV (1.5 along a, 3.5 along b and 1.4 along c). The plasmon is given for light polarised along b, where the crystal conducts best. With the transitions between bands, the lowest plasmon lies at 1.20 eV, where that polarisation's ε₁ rises through zero and ε₂, with the free electrons' part, is 3.6. With such a loss a zero counts only if its width is under a fifth of its energy, and this one's width is 0.18 eV, which depends on the assumed damping. By axis, the lowest plasmons are: none under 8 eV (a zero at 1.12 eV is too damped) along a, 1.20 eV along b and 1.11 eV along c.", "Up to 8 eV, the mean ε₂ of the transitions between bands has local peaks of 12 at 2.4 eV and 7.5 at 4.1 eV. For light polarised along b, the ε₂ of the transitions between bands is already over 1 at 0.3 eV, the lowest energy that is looked at, so no onset is given. It is over 1 at the plasmon, so no clear window, in which it would stay under 1, opens there.", "At 633 nm, depending on the polarisation, it reflects 29% along a, 38% along b and 35% along c, a contrast of 9 points.", "Between 0.5 and 5 eV, a small sphere of it in water absorbs with its most prominent peak at 3.08 eV, where its cross-section for each volume is 40 μm² per μm³ and ε is −1.1 + 5.1i for the polarisation that absorbs most. By 5 eV that cross-section has risen further, to 53. The sphere's plasmon needs ε₁ near −3.5 and a small ε₂.", "From 2.51 eV to 3.16 eV, ε₁ is negative for one polarisation and positive for another, and that is the widest of several such stretches. But to count as hyperbolic it has to be larger in size than ε₂ in both, and no such range is 0.05 eV wide. Within that stretch it comes nearest at 3.00 eV, where ε is 1.7 + 6.0i along a, −1.6 + 6.2i along b and 0.92 + 6.5i along c."]}, "run_times": {"this_property": ["r²SCAN single point with independent-particle optics (20 atoms, 162 k-points, 231 bands, k·p interpolation between the k-points): 41 s on 16 vCPUs (AMD EPYC)."]}}